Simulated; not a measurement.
{"formula": "Cs2Pa2NpSe6", "space_group": "C2/m", "property": "magnetic ground state among collinear orders", "method": {"name": "r²SCAN+rVV10", "program": "dft", "known_error": "On compounds of Ce, Yb and the actinides in our tests, it told rightly whether a magnet has a net moment or is an antiferromagnet in 29 of 41, and gave moments to 30 of 43 that have no magnetic order."}, "notes": ["The moments are spins alone, and a site's is that within a sphere whose radius is about 0.4 of its atom's shortest bond.", "The values with spin–orbit coupling rest on a further run, with no atom moved and the spins started along c. All the others leave it out. A small change in an actinide's spin doesn't show that the coupling matters little.", "Few compounds of Pa have been made, so a missing competing phase is likelier than usual.", "A partly filled 5f shell has several states in r²SCAN, and a calculation can end in one that is up to 0.1 eV per atom above the lowest, with another gap and another ranking of the magnetic orders.", "The moments on protactinium and neptunium are the spins alone, without the orbital moment, which opposes the spin and is usually as large or larger. The real moments on protactinium and neptunium, and their order, may be quite different, or they may vanish.", "r²SCAN puts the filled 5f levels of protactinium and neptunium too high and the empty ones too low, which can close a gap.", "r²SCAN+rVV10 can give a metal moments that are too large, or that the real one lacks, and can choose the wrong order."], "caution": "Some of these results are doubtful; see the notes after them.", "structure": {"cell": {"a": 7.33, "b": 12.78, "c": 8.827, "beta": 106.07}, "sites": [["Cs", "4g", 0, 0.1648, 0], ["Pa", "4h", 0, 0.3316, 0.5], ["Np", "2c", 0, 0, 0.5], ["Se", "4i", 0.2784, 0, 0.3139], ["Se", "8j", 0.2322, 0.168, 0.6884]], "relaxed_in": "r²SCAN+rVV10", "starting_structure": "a calculated one from the Alexandria database"}, "values": {"magnetic_order": "antiferromagnetic", "kind_of_order_is_decided_in_this_method": false, "net_moment_μB_per_formula_unit": 0.0, "site_moments_μB": {"Pa": [1.21, -1.21], "Np": [3.69, -3.69]}, "with_spin_orbit": {"sizes_of_spin_moments_μB": {"Pa": 1.09, "Np": 3.54}}, "without_it_on_the_same_k_points": {"sizes_of_spin_moments_μB": {"Pa": 1.21, "Np": 3.69}}, "list_of_orders": [{"order": "parallel spins on Np with Pa opposed", "energy_meV_per_magnetic_atom": 0}, {"order": "the ground state's order (spins opposed in none of the Np–Np pairs at 7.33 Å, none at 7.37 Å and all at 8.83 Å)", "energy_meV_per_magnetic_atom": 2.2}, {"order": "spins opposed in half of the Np–Np pairs at 7.33 Å, 1/4 at 7.37 Å and none at 8.83 Å", "energy_meV_per_magnetic_atom": 5.1}, {"order": "spins opposed in all of the Np–Np pairs at 7.33 Å, half at 7.37 Å and none at 8.83 Å", "energy_meV_per_magnetic_atom": 9.9}]}, "ground_state": {"method": "r²SCAN+rVV10", "program": "dft", "energy_above_hull_meV_per_atom": 38}, "notes_on_the_results": {"notes": ["By their coarse meshes of k-points, the list's energies can be several meV off.", "The magnetic order is undecided, since the lowest states are too close to rank with confidence. One of them has a net moment of 1.0 μB per formula unit, and the values are for another. Spins are parallel out to 4.22 Å, and opposed in all of the Np–Pa pairs at 4.25 Å and in none of the Pa–Pa pairs at 4.30 Å.", "This is the lowest state found from seven collinear starts. The list's distances and energies, per Pa or Np atom, are from rougher runs with fewer k-points, on the structure to which parallel spins first relaxed. With the two compared states relaxed and with the full k-points, this state lies 1.4 meV per Pa or Np atom below the state whose large Np spins are parallel. The list leaves out further states, from +11.0 up.", "Spin–orbit coupling takes the ground state's density of states at the Fermi level from 0.28 to 0.39 per eV per atom."]}}